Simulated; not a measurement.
{"formula": "PtGeS4", "space_group": "C2/m", "property": "relaxed structure and formation energy", "method": {"name": "r²SCAN+rVV10", "program": "dft", "known_error": "On layered crystals in our tests, it missed measured formation enthalpies by 0.08 eV per atom and volumes by 1.9% on average. Its competing phases and elements may have used one too. Put on one zero, their energies agreed within 0.13 meV per atom in nine of ten, but about one magnetic run in fifty ended in another state."}, "notes": ["A learned potential took the relaxation's first steps, and DFT finished it. No distortion of lower symmetry was looked for, except any that an order of spins or orbitals brings, so the crystal may be unstable against one.", "The values with spin–orbit coupling rest on a further run, with no atom moved. All the others leave it out.", "The hull is built from a list of measured and predicted phases of these elements, in the same method. Most of those were relaxed by a learned potential and then loosely by DFT, which in a few left the potential's cell as it was.", "In our tests the cohesive energies of 22 transition metals missed by 0.4 eV per atom on average, and a compound carries its elements' errors in proportion.", "A label such as S1 counts that element's sites, in the structure's order.", "The formation energy is relative to fcc Pt, diamond Ge and orthorhombic S₈.", "The gap in r²SCAN+rVV10 is typically 20 to 30% too narrow, by our tests."], "values": {"formation_energy_eV_per_atom": -0.431, "energy_above_hull_meV_per_atom": 12, "cohesive_energy_eV_per_atom": 4.18, "band_gap_eV": 1.33, "gap_is_direct": false, "least_direct_gap_eV": 1.63, "density_g_per_cm3": 5.61, "volume_Å3_per_atom": 19.53, "magnetic_order": "none", "formation_energy_with_spin_orbit_eV_per_atom": -0.432, "band_gap_with_spin_orbit_eV": 1.37, "least_direct_gap_with_spin_orbit_eV": 1.65, "dimensions_of_bonding": 2, "is_polar": false, "nearest_neighbours_Å": {"Ge–S": 2.38, "Pt–S": 2.38}, "neighbours": {"Pt": "6 S at 2.38 Å [PtS₆ octahedron, angles 86 to 94°]", "Ge": "6 S (2 at 2.38 and 4 at 2.43 Å) [GeS₆ octahedron, angles 87 to 93°]", "S1": "1 Pt at 2.38 Å and 2 Ge at 2.43 Å", "S2": "2 Pt at 2.38 Å and 1 Ge at 2.38 Å"}, "shortest_distances_of_other_pairs_Å": {"Pt–Ge": 3.46, "Pt–Pt": 3.48, "Ge–Ge": 3.48}, "lowest_mixture_of_other_formulas": [{"formula": "Pt2GeS6", "space_group": "P-31m", "share_of_atoms": 0.75, "formation_energy_eV_per_atom": -0.457, "structure_is_from": "our own calculations"}, {"formula": "GeS2", "space_group": "I-42d", "share_of_atoms": 0.25, "formation_energy_eV_per_atom": -0.399, "structure_is_from": "the Materials Project"}], "energy_above_that_mixture_meV_per_atom": 12}, "structure": {"cell": {"a": 11.443, "b": 3.477, "c": 5.988, "beta": 100.33}, "sites": [["Pt", "2a", 0, 0, 0], ["Ge", "2d", 0, 0.5, 0.5], ["S", "4i", 0.1191, 0, 0.3687], ["S", "4i", 0.3859, 0, 0.1257]], "relaxed_in": "r²SCAN+rVV10", "before_relaxation": {"source": "a calculated one from the Alexandria database", "space_group": "C2/m", "cell": {"a": 12.625, "b": 3.515, "c": 6.054, "beta": 99.11}, "sites": [["Pt", "2a", 0, 0, 0], ["Ge", "2d", 0, 0.5, 0.5], ["S", "4i", 0.1084, 0, 0.3627], ["S", "4i", 0.3971, 0, 0.13]]}}, "notes_on_the_results": {"notes": ["Through its 6 S, Pt shares edges with 2 Pt and 4 Ge. Through its 6 S, Ge shares edges with 4 Pt and 2 Ge.", "The strongest bonds, judged by their lengths, form layers, and the shortest contact between those is S–S at 3.57 Å.", "Another structure of this formula, one from OQMD in space group P2/m, lies 2 meV per atom above the crystal, which counts as a tie, and has nearly the same volume.", "No moments survive from a start with parallel spins.", "The band gap is indirect, from the zone-boundary point k = (1, 0, 0) to a point near k = (0.56, 0.22, 0.22). The least direct gap lies at a point near k = (0.05, 0.18, −0.16). Here k is in the reciprocal axes of the conventional cell."]}, "run_times": {"relaxation_and_ground_state": ["The learned potential PET-MAD, first guess at the structure, which DFT may not use (6 atoms): 16 s on 4 vCPUs (AMD EPYC).", "r²SCAN+rVV10 single point, 2 runs (6 atoms): 6 s (60 k-points) and 12 s (80 k-points, spin-polarised) on 4 vCPUs (AMD EPYC).", "r²SCAN+rVV10 relaxation (6 atoms, 80 k-points, 8 steps): 21 s on 4 vCPUs (AMD EPYC).", "r²SCAN+rVV10 relaxation (6 atoms, 384 k-points, 6 steps): 13 s on 16 vCPUs (AMD EPYC).", "r²SCAN+rVV10 single point with band energies, 3 runs (6 atoms, 80 k-points): from 8 s (bands at 48 k-points) to 12 s (bands at 142 k-points) on 4 vCPUs (AMD EPYC), summing to 28 s.", "r²SCAN+rVV10+SOC single point with band energies (6 atoms, 60 k-points, bands at 13 k-points): 8 s on 16 vCPUs (AMD EPYC).", "Together these used 11 vCPU-minutes."]}}